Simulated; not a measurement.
{"formula": "NbMn2", "space_group": "P6_3/mmc", "property": "dilute substitutional solute", "of": {"solute": "W"}, "method": {"name": "r²SCAN supercell, relaxed in a fixed cell and corrected for its strain", "program": "dft", "known_error": "In pure non-magnetic metals, plain r²SCAN missed 22 measured heats of solution by 0.13 eV on average and up to 0.5, 32 changes of volume by 0.6 Å³ and up to 3.8, with transition metals' the worst, and 18 bindings with a vacancy by 0.07 eV and up to 0.2, and all three heats at saturation were 0.3 to 0.7 eV too high; no compound was checked; no magnet was checked in this functional."}, "notes": ["One atom of W took the place of one of Mn or Nb in an antiferromagnetic supercell of 48 atoms that repeats every 9.5 Å, and the atoms were relaxed in the fixed cell. Each of four unlike sites was calculated.", "An element's sites are numbered in the order in which the structure lists them.", "The remaining notes are on the crystal's structure and ground state.", "A non-collinear magnetic order, of which none was calculated, may be lower.", "r²SCAN can give a metal moments that are too large, or that the real one lacks, and can choose the wrong order."], "caution": "The crystal's structure or ground state is in some doubt; see the notes after the results.", "values": {"replaces": "Mn", "site": ["Mn", "2a", 0, 0, 0], "heat_of_solution_from_its_element_eV": 0.27, "chemical_potential_of_the_replaced_atom_for_that_heat_from_its_element_eV": -0.08, "heat_of_solution_at_saturation_eV": 0.36, "change_of_volume_Å3_per_solute_atom": 2.0, "solute_moment_μB": 0.5}, "structure": {"cell": {"a": 5.028, "c": 8.046}, "sites": [["Nb", "4f", "1/3", "2/3", 0.069], ["Mn", "2a", 0, 0, 0], ["Mn", "6h", 0.8282, 0.6564, 0.25]], "relaxed_in": "r²SCAN", "starting_structure": "a calculated one from the Materials Project"}, "ground_state": {"method": "r²SCAN", "program": "dft", "energy_above_hull_meV_per_atom": 0, "magnetic_order": "antiferromagnetic"}, "notes_on_the_results": {"notes": ["Its heat of solution on Mn1 is 0.27 eV, counted from bcc W (space group Im-3m). That is for the growth of the host that favours the solute most, with a chemical potential, counted from the element at 0 K, of −0.08 eV for Mn, in equilibrium with elemental Nb. The heat would be 0.37 eV on Nb, 0.62 eV on Mn2 and 0.66 eV on Mn2, in the growth that favours each. So those differences needn't be site preferences. The W prefers the site of Mn1 to that of Nb by 0.27 eV where the host is grown poorest in Mn, and the site of Mn1 to that of Nb by 0.02 eV where it is poorest in Nb. At saturation the heat on Mn1 is 0.36 eV, with chemical potentials, counted from the elements at 0 K, of −0.08 eV for W and −0.08 eV for Mn, in equilibrium with elemental Nb and solid NbW₃ (structure by analogy). That heat depends on how stable solid NbW₃ really is, for which only a predicted structure was used. The higher the heat at saturation, the less dissolves.", "With the W on Mn1, relaxing moves the nearest atoms: 6 Mn by 0.04 Å outwards; 4 Nb by 0.01 Å inwards. The W stays on the site, and as nearest neighbours has 6 Mn at 2.55 Å and 6 Nb at 2.92 to 2.97 Å. By the cell's stress and the host's bulk modulus, each atom of W would swell the crystal by 2.0 Å³, or 13% of a mean atom's volume. The W has a moment of 0.48 μB. A real solute's may fluctuate or be screened, which this calculation can't show, and its size and heat depend on it. The cell has a net moment of 0.55 μB, against the solute's.", "On Nb the W would change the volume by −4.0 Å³, has next to no moment, and has 12 Mn at 2.86 to 2.98 Å and 4 Nb at 2.88 to 3.17 Å. On Mn2 it would change the volume by +4.0 Å³, has a moment of 0.12 μB, and has 6 Mn at 2.48 to 2.60 Å and 6 Nb at 2.88 to 2.91 Å. On Mn2 it would change the volume by +2.3 Å³, has a moment of 0.27 μB, and has 6 Mn at 2.46 to 2.61 Å and 6 Nb at 2.92 Å.", "No site between the atoms was calculated. Each cell was relaxed again after the W had been pushed 0.3 Å off its place, so that no symmetry could hold it. That gained no more than 0.02 eV. A lower form may still have been missed. Zero-point motion and the entropy of vibrations are left out.", "The remaining notes are on the crystal's structure and ground state.", "In its magnetic order, a distortion strains the crystal by up to 1.3% and shifts atoms by up to 0.08 Å, which is averaged out in the structure that is given."]}, "run_times": {"this_property": ["Choice of a supercell: 2 s on 16 vCPUs (AMD EPYC).", "r²SCAN single point, 15 runs (spin-polarised): from 25 s (48 atoms, 3×3×3 k-mesh) to 6.1 min (48 atoms, 6×6×6 k-mesh) on 16 vCPUs (AMD EPYC), summing to 24 min.", "r²SCAN relaxation in a fixed cell, 12 runs (48 atoms, 3×3×3 k-mesh, spin-polarised): from 45 s (4 steps) to 3.1 min (6 steps) on 16 vCPUs (AMD EPYC), summing to 20 min.", "Together these used 12 vCPU-hours.", "Its runs, timed or not, include those on the perfect crystal, but not any shared ones behind its elements' energies and its competing phases."]}}